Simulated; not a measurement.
{"formula": "La2MgSnO6", "space_group": "P2_1/c", "property": "elastic stiffness", "method": {"name": "r²SCAN, from the stresses under strains of about 1% with the atoms relaxed, at 0 K", "program": "dft", "known_error": "In our tests of r²SCAN on semiconductors and insulators without moments, the bulk modulus was typically 6% from the measured one (167 crystals), and the shear modulus 4%, mostly too high (57)."}, "notes": ["The constants are the independent ones, in Voigt's notation, with x along a and y in the plane of a and b.", "The first three moduli are a polycrystal's, as Hill's means of Reuss's and Voigt's bounds, and they give the sound speeds and the Debye temperature. The hydrostatic bulk modulus is a single crystal's, in the limit of zero pressure. The minimum conductivity is Cahill's estimate of what vibrations alone would carry in the same solid fully disordered, at high temperature, and isn't the crystal's.", "An elastically stable crystal can still have unstable vibrations.", "The values leave out spin–orbit coupling.", "The remaining notes are on the crystal's structure and ground state.", "The gap in r²SCAN is typically 20 to 30% too narrow, by our tests."], "caution": "The crystal's structure or ground state is in some doubt; see the notes after the results.", "values": {"bulk_modulus_GPa": 148, "shear_modulus_GPa": 77.7, "young_modulus_GPa": 198, "poisson_ratio": 0.28, "elastically_stable": true, "elastic_constants_GPa": {"C11": 270, "C12": 102, "C13": 108, "C22": 219, "C23": 94.4, "C33": 238, "C44": 95.9, "C55": 83.8, "C66": 71.9, "C15": 2.3, "C25": 0.8, "C35": -1.7, "C46": 3.0}, "density_g_per_cm3": 6.61, "hydrostatic_bulk_modulus_GPa": 147, "bulk_modulus_bounds_GPa": [147, 148], "shear_modulus_bounds_GPa": [77.0, 78.5], "universal_anisotropy_index": 0.11, "bulk_over_shear_modulus": 1.9, "young_moduli_along_x_y_z_GPa": [201, 166, 178], "linear_compressibilities_along_x_y_z_per_TPa": [1.74, 2.75, 2.32], "longitudinal_sound_speed_km_per_s": 6.17, "transverse_sound_speed_km_per_s": 3.43, "mean_sound_speed_km_per_s": 3.82, "debye_temperature_K": 484, "minimum_lattice_thermal_conductivity_W_per_m_K": 1.3}, "structure": {"cell": {"a": 5.64, "b": 5.732, "c": 9.804, "beta": 124.98}, "sites": [["La", "4e", 0.2389, 0.0412, 0.7496], ["Mg", "2a", 0, 0, 0], ["Sn", "2d", 0.5, 0, 0.5], ["O", "4e", 0.1613, 0.2066, 0.4519], ["O", "4e", 0.245, 0.7097, 0.4507], ["O", "4e", 0.3426, 0.0268, 0.2516]], "relaxed_in": "r²SCAN", "starting_structure": "a calculated one from the Materials Project"}, "ground_state": {"method": "r²SCAN", "program": "dft", "energy_above_hull_meV_per_atom": 0, "magnetic_order": "none"}, "notes_on_the_results": {"notes": ["The remaining notes are on the crystal's structure and ground state.", "Learned potentials relaxed some other structures of this formula and put them higher, and DFT didn't calculate them, so one may still be lower."]}, "run_times": {"this_property": ["r²SCAN relaxation in a fixed cell for the elastic constants, 7 runs (20 atoms, 72 k-points): from 17 s (2 steps) to 1.8 min (4 steps) on 4 vCPUs, summing to 6.8 min.", "r²SCAN relaxation in a fixed cell for the elastic constants, 2 runs (20 atoms, 72 k-points, 4 steps): 4 s each on one H100 GPU.", "Together these used 27 vCPU-minutes and 8 s of an H100."]}}